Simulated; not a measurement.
{"formula": "Ca2HoSbO6", "space_group": "R3", "property": "orbital make-up of the electronic states", "method": {"name": "r²SCAN, with Löwdin's projections of the states", "program": "our DFT code", "known_error": "In our tests on 61 crystals, our DFT code and VASP agreed within 0.05 eV on a centre and 1 point on a share nine times in ten, but another choice of orbitals often changes a share by 10 to 60% of itself, and typically moves a centre by 0.1 eV, or by 0.3 for an early metal's d and 0.7 for a metal's p."}, "notes": ["Our DFT code projects the states on free atoms' orbitals, made orthogonal by Löwdin's method, and our own script averages over energy, so counts and shares are approximate.", "A shell's centre is the mean energy of the middle 80% of its filled states, over all its element's atoms, and its marks are the means around their 10% and 90% points. Its count includes its share of the bonds, so a formally empty shell has one too.", "What a shell has below the lowest energy that is counted, as in the 2s bands of N, O and F, is left out, so its count can be short.", "Energies are from the valence-band top, and states are counted down to −12 eV, or −17 for Sb 5s. A shell may have gaps between its marks, so its centre is a mean and needn't be a level. Weight in a distant band can pull a mark far out, and the centre too.", "The shares of the highest filled and the lowest empty state are means over any states that are degenerate with them. Those within 0.3 eV can differ, since a flatter band nearby can outweigh that state.", "The empty d shell of Ca is projected on for the shares, and not for the counts.", "The d shells of Ca and Ho are wide enough to take in part of the neighbours' states, so their weight in the filled states can be too high.", "These states are calculated without spin–orbit coupling, which would split Sb 5p.", "The remaining notes are on the crystal's structure and ground state.", "Ho is calculated as trivalent, with its 4f electrons held in the core, so their moment and levels are left out. Its PAW file is pslibrary's, regenerated with an added f projector that was set by agreement with VASP.", "The gap in r²SCAN is usually too narrow, but the 4f levels that are left out, above all Pr's and Tb's, can really lie inside a wide gap, and make the real one narrower still.", "The ground state's values with spin–orbit coupling are our DFT code's without it, plus the changes that VASP finds in r²SCAN, since our DFT code can't add it with our PAW files that hold 4f electrons in the core."], "caution": "Some of these results are doubtful; see the notes after them.", "structure": {"cell": {"a": 5.677, "c": 14.355}, "sites": [["Ca", "3a", 0, 0, 0], ["Ca", "3a", 0, 0, 0.4981], ["Ho", "3a", 0, 0, 0.2259], ["Sb", "3a", 0, 0, 0.7206], ["O", "9b", 0.0077, 0.4062, 0.459], ["O", "9b", 0.0825, 0.7137, 0.3003]], "relaxed_in": "r²SCAN", "starting_structure": "a calculated one from the Alexandria database"}, "values": {"filled_shells": {"Ho 5d": {"electrons_per_atom": 1.3, "centre_eV": -2.19, "lower_mark_eV": -4.2, "upper_mark_eV": -0.8}, "Sb 5s": {"electrons_per_atom": 0.7, "centre_eV": -7.0, "lower_mark_eV": -7.2, "upper_mark_eV": -6.8}, "Sb 5p": {"electrons_per_atom": 1.1, "centre_eV": -3.83, "lower_mark_eV": -4.2, "upper_mark_eV": -3.2}, "O 2p": {"electrons_per_atom": 5.1, "centre_eV": -1.49, "lower_mark_eV": -4.0, "upper_mark_eV": -0.2}}, "shares_within_0.3_eV_of_the_valence_band_top_percent": {"O 2p": 95, "Ca 3d": 2, "Ho 5d": 1, "the rest": 2}, "shares_within_0.3_eV_of_the_conduction_band_bottom_percent": {"O 2p": 19, "Sb 5s": 19, "Ca 3d": 3, "Sb 5p": 1, "the rest": 57}, "shares_of_the_highest_filled_state_percent": {"O 2p": 97, "Ca 3d": 1, "the rest": 2}, "shares_of_the_lowest_empty_state_percent": {"Sb 5s": 17, "O 2p": 16, "Ca 3d": 3, "the rest": 64}}, "ground_state": {"method": "r²SCAN", "program": "our DFT code", "energy_above_hull_meV_per_atom": 0, "magnetic_order_without_4f_moments": "none"}, "notes_on_the_results": {"notes": ["The rest of the states lies in shells that aren't named, such as most elements' outer s, or in no orbital, as between the atoms. At the conduction-band bottom it is so large that the named shells are a poor description. Most metals' empty p shells aren't projected on, so their neighbours' counts and shares take in part of that weight."]}, "run_times": {"this_property": ["Our DFT code, r²SCAN single point with density of states, 2 runs (10 atoms, 6×6×6 k-mesh, 12×12×12 k-mesh for the density of states): 34 to 40 s each on 16 vCPUs (Intel Xeon).", "Of these, the runs added for the analysis of the shells (methods run: r²SCAN) used 9.1 vCPU-minutes.", "Of these, the runs added for the analysis of the band edges (methods run: r²SCAN) used 11 vCPU-minutes.", "A calculation may also rest on runs that weren't added for it."]}}